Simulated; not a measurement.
{"formula": "V2MoFe", "space_group": "Fm-3m", "property": "magnetic moments under pressure", "method": {"name": "r²SCAN, from cells of slightly less and more volume with the shape and atoms relaxed, at 0 K", "program": "dft", "known_error": "In our tests of r²SCAN on three strongly magnetic metals, the net moment's fall with pressure was within 12% of the measured one in two of them, but three times too small in YFe₂, and in 29 crystals whose d ln m/d ln V was 1 or more, another meta-GGA found no magnetic order in half, and typically differed by a factor of two in the rest."}, "notes": ["r²SCAN can give V, Cr or Mn moments that are too large, or that the real metal lacks, and may then make it far too soft. In one test, on ten metals in which a third or more of the atoms were of those elements and had at least 1 μB, three bulk moduli were 24 to 43% below the measured ones, and the rest within 18%.", "The remaining notes are on the crystal's structure and ground state.", "r²SCAN puts the magnetic metals Cr, Fe and Co too low in energy beside many of their compounds, so one that has been made can seem unstable, most of all where that element is among its competing phases.", "r²SCAN can give a metal moments that are too large, or that the real one lacks, and can choose the wrong order."], "structure": {"cell": {"a": 5.996}, "sites": [["V", "8c", 0.25, 0.25, 0.25], ["Mo", "4a", 0, 0, 0], ["Fe", "4b", 0.5, 0.5, 0.5]], "relaxed_in": "r²SCAN", "starting_structure": "a calculated one from the Open Quantum Materials Database"}, "values": {"log_moment_slope_with_log_volume": 3.06, "hydrostatic_bulk_modulus_GPa": 164}, "ground_state": {"method": "r²SCAN", "program": "dft", "energy_above_hull_meV_per_atom": 32, "magnetic_order": "ferrimagnetic"}, "notes_on_the_results": {"notes": ["With 2% less and more volume (steps of 0.02 in ln V), and the shape and atoms relaxed, in the same magnetic order, the pressure changes by +3.43 and −3.14 GPa, which is a bulk modulus of 164 GPa.", "The integral of the spin density's size, which is 1.39 μB per atom, changes by −6.16% when squeezed and by +6.09% when stretched, so d ln m/d ln V is 3.06. The net moment changes by +0.008 and −0.018 μB per formula unit."]}, "run_times": {"this_property": ["r²SCAN relaxation in a fixed cell, 3 runs (4 atoms, 16×16×16 k-mesh, spin-polarised, 1 step): 7 to 8 s each on 16 vCPUs, summing to 22 s."]}}